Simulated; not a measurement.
{"formula": "C26H18F8N4O8", "space_group": "P-1", "property": "band gap", "method": {"name": "HSE06, without phonons or spin–orbit coupling, but for the values that name the coupling", "program": "dft", "known_error": "In our tests on crystals of molecules or rare-gas atoms, HSE06's gap was 2 to 4.6 eV narrower than our G₀W₀'s and 3.8 narrower than one measured band gap, though 0.3 above one edge of absorption."}, "notes": ["Coordinates of k are in the reciprocal axes of the conventional cell."], "values": {"band_gap_eV": 4.35, "gap_type": "direct", "valence_top_at": "zone-boundary point k = (0, 0.5, −0.5)", "conduction_bottom_at": "zone-boundary point k = (0, 0.5, −0.5)", "least_direct_gap_eV": 4.35, "band_gap_with_spin_orbit_eV": 4.35}, "structure": {"cell": {"a": 6.944, "b": 9.612, "c": 9.495, "alpha": 92.73, "beta": 109.34, "gamma": 89.24}, "sites": [["C", "2i", 0.0346, 0.3023, 0.4776], ["C", "2i", 0.0718, 0.5613, 0.5085], ["C", "2i", 0.1646, 0.8894, 0.4574], ["C", "2i", 0.1912, 0.8743, 0.6947], ["C", "2i", 0.1981, 0.3541, 0.9729], ["C", "2i", 0.2196, 0.4973, 0.9724], ["C", "2i", 0.2389, 0.1309, 0.1146], ["C", "2i", 0.2723, 0.2833, 0.1046], ["C", "2i", 0.2867, 0.9949, 0.5376], ["C", "2i", 0.318, 0.5777, 0.1013], ["C", "2i", 0.3472, 0.7337, 0.1011], ["C", "2i", 0.3712, 0.3635, 0.2341], ["C", "2i", 0.3929, 0.5064, 0.2327], ["H", "2i", 0.0997, 0.3035, 0.3877], ["H", "2i", 0.1256, 0.5623, 0.4125], ["H", "2i", 0.1579, 0.2819, 0.5811], ["H", "2i", 0.1123, 0.8636, 0.3392], ["H", "2i", 0.1686, 0.8399, 0.7947], ["H", "2i", 0.2057, 0.5511, 0.6077], ["H", "2i", 0.2347, 0.949, 0.0169], ["H", "2i", 0.3595, 0.0779, 0.502], ["H", "2i", 0.3803, 0.0553, 0.7674], ["O", "2i", 0.2016, 0.0873, 0.2212], ["O", "2i", 0.2001, 0.7993, 0.0141], ["O", "2i", 0.2576, 0.0544, 0.0023], ["O", "2i", 0.4879, 0.2178, 0.8144], ["N", "2i", 0.106, 0.8162, 0.5578], ["N", "2i", 0.3018, 0.9828, 0.6841], ["F", "2i", 0.0959, 0.2878, 0.8437], ["F", "2i", 0.142, 0.5568, 0.8406], ["F", "2i", 0.4507, 0.3032, 0.3649], ["F", "2i", 0.4832, 0.5753, 0.363]], "relaxed_in": "r²SCAN+rVV10", "starting_structure": "a measured one from the Crystallography Open Database"}, "ground_state": {"method": "r²SCAN+rVV10", "program": "dft", "energy_above_hull_meV_per_atom": 287, "band_gap_eV": 3.46, "magnetic_order": "none"}, "notes_on_the_results": {"notes": ["Spin–orbit coupling doesn't change the gap in r²SCAN on this structure, and so is taken not to change HSE06's.", "The remaining notes are on the crystal's structure and ground state.", "Its volume ends 7% smaller than in the measured structure from which it began. The calculation leaves out thermal and zero-point expansion."]}, "run_times": {"this_property": ["HSE06 single point with band energies (64 atoms, 12 k-points, bands at 6 k-points): 43 s on 16 vCPUs (Intel Xeon).", "r²SCAN single point, 2 runs (64 atoms): 16 s (24 k-points) and 40 s (72 k-points) on 16 vCPUs (Intel Xeon).", "r²SCAN single point with band energies, 2 runs (64 atoms, 24 k-points): 21 s (bands at 16 k-points) and 35 s (bands at 77 k-points) on 16 vCPUs (Intel Xeon).", "r²SCAN+SOC single point with band energies (64 atoms, 24 k-points, with a search for the band edges over many further k-points): 68 s on 16 vCPUs (Intel Xeon).", "Together these used 59 vCPU-minutes.", "Of these, the runs added for a study of the band edges with spin–orbit coupling (methods run: r²SCAN, r²SCAN+SOC) used 48 vCPU-minutes.", "A calculation may also rest on runs that weren't added for it."]}}